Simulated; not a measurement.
{"formula": "UAsSe", "space_group": "P4/nmm", "property": "Bader charges", "method": {"name": "r²SCAN, with Bader's analysis of the density", "program": "our DFT code", "known_error": "In our tests on over 100 crystals, our DFT code's and VASP's mean charges of an element differed by 0.01 e in the median, and by about 0.3 e at most, in perchlorates, where our DFT code's match a calculation with all the electrons."}, "notes": ["A Bader charge is not an oxidation state: in a salt it's usually smaller, and in an alloy it also counts how the atoms share the space.", "Our own script averages the atoms' charges, and gives any maximum of the density on a bond between two like atoms of a non-metal or metalloid to those atoms.", "Electrons between the atoms, as in an electride, count as an atom's unless the density has a maximum there.", "The values leave out spin–orbit coupling.", "The remaining notes are on the crystal's structure and ground state.", "A partly filled 5f shell has several states in r²SCAN, and a calculation can end in one that is up to 0.1 eV per atom above the lowest, with another gap and another ranking of the magnetic orders. In our tests, r²SCAN's volumes for metals with moments on uranium ran from 4% too small to 7% too large.", "DFT can miss strong correlation in the 5f bands of uranium, so the real states at the Fermi level may be quite different.", "r²SCAN can give a metal moments that are too large, or that the real one lacks, and can choose the wrong order."], "caution": "The crystal's structure or ground state is in some doubt; see the notes after the results.", "structure": {"origin_choice": 2, "cell": {"a": 4.001, "c": 8.677}, "sites": [["U", "2c", 0.25, 0.25, 0.269], ["As", "2a", 0.75, 0.25, 0], ["Se", "2c", 0.25, 0.25, 0.6289]], "relaxed_in": "r²SCAN", "starting_structure": "a measured one from the Crystallography Open Database"}, "values": {"mean_charges_e": {"U": 1.77, "As": -0.62, "Se": -1.15}, "mean_basin_volumes_Å3": {"U": 20.4, "As": 22.2, "Se": 26.8}}, "ground_state": {"method": "r²SCAN", "program": "our DFT code", "energy_above_hull_meV_per_atom": 0, "magnetic_order": "ferromagnetic", "kind_of_order_is_decided_in_this_method": false}, "notes_on_the_results": {"notes": ["The remaining notes are on the crystal's structure and ground state.", "The ground state's moments on uranium are the spins alone, without the orbital moments that spin–orbit coupling brings. The real moments on uranium, and their order, may be quite different, and in many such metals they vanish.", "The magnetic order is undecided, since the lowest states are too close to rank with confidence."]}, "run_times": {"this_property": ["Our DFT code, r²SCAN single point with Bader charges (6 atoms, 576 k-points, spin-polarised): 53 s on 4 vCPUs (AMD EPYC)."]}}